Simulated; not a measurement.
{"formula": "Al3O3(PO4)", "space_group": "R3m", "property": "infrared spectrum", "method": {"name": "r²SCAN, from the harmonic vibrations at Γ and the Born charges", "program": "dft", "known_error": "In our tests of r²SCAN on 200 measured infrared and Raman lines of 41 crystals, half of the frequencies were within 1.6% and nine in ten within 7%, soft ones worst, but no intensity was compared with a measurement."}, "notes": ["By symmetry, the optical modes are 7A1 + 10E, seen in both Raman and infrared spectra; and 3A2, seen in neither.", "Only a few kinds of bond are examined in naming a mode's motion, so it may also stretch others.", "The lines are at their harmonic, transverse frequencies. Stability away from Γ wasn't calculated. Intensities are areas, averaged over directions and for a mole of the formula as it's written. A relative one has the largest as 100, and is null where symmetry forbids the line. Brackets give the direction of the field that is absorbed. Only the main shares of the kinetic energy are given.", "The remaining notes are on the crystal's structure and ground state.", "The gap in r²SCAN is typically 20 to 30% too narrow, by our tests."], "caution": "Some of these results are doubtful; see the notes after them.", "values": {"infrared_active_lines": 17, "strongest_line_cm-1": 1193, "its_intensity_km_per_mol": 1843, "total_intensity_km_per_mol": 8836, "highest_polar_longitudinal_frequency_cm-1": 1275, "lines": [{"frequency_cm-1": 85, "symmetry": "A2", "relative_intensity": null, "raman_active": false, "kinetic_energy": "O 90%", "motion": "turns PO₄ groups"}, {"frequency_cm-1": 190, "symmetry": "E (⊥ c)", "relative_intensity": 3, "raman_active": true, "kinetic_energy": "O 81%"}, {"frequency_cm-1": 289, "symmetry": "E (⊥ c)", "relative_intensity": 0, "raman_active": true, "kinetic_energy": "Al 61%, O 35%"}, {"frequency_cm-1": 342, "symmetry": "E (⊥ c)", "relative_intensity": 40, "raman_active": true, "kinetic_energy": "O 81%, Al 16%"}, {"frequency_cm-1": 356, "symmetry": "A1 (∥ c)", "relative_intensity": 1, "raman_active": true, "kinetic_energy": "Al 45%, O 37%, P 18%"}, {"frequency_cm-1": 373, "symmetry": "A2", "relative_intensity": null, "raman_active": false, "kinetic_energy": "Al 77%, O 23%"}, {"frequency_cm-1": 410, "symmetry": "E (⊥ c)", "relative_intensity": 44, "raman_active": true, "kinetic_energy": "O 73%, Al 24%", "motion": "stretches Al–O"}, {"frequency_cm-1": 410, "symmetry": "A1 (∥ c)", "relative_intensity": 24, "raman_active": true, "kinetic_energy": "O 85%"}, {"frequency_cm-1": 439, "symmetry": "E (⊥ c)", "relative_intensity": 0, "raman_active": true, "kinetic_energy": "O 91%", "motion": "bends PO₄ groups"}, {"frequency_cm-1": 483, "symmetry": "A1 (∥ c)", "relative_intensity": 28, "raman_active": true, "kinetic_energy": "O 51%, Al 46%"}, {"frequency_cm-1": 556, "symmetry": "E (⊥ c)", "relative_intensity": 5, "raman_active": true, "kinetic_energy": "Al 89%"}, {"frequency_cm-1": 613, "symmetry": "A1 (∥ c)", "relative_intensity": 12, "raman_active": true, "kinetic_energy": "O 45%, Al 33%, P 22%", "motion": "stretches Al–O"}, {"frequency_cm-1": 633, "symmetry": "A2", "relative_intensity": null, "raman_active": false, "kinetic_energy": "O 86%", "motion": "stretches Al–O"}, {"frequency_cm-1": 643, "symmetry": "E (⊥ c)", "relative_intensity": 85, "raman_active": true, "kinetic_energy": "O 81%, Al 19%", "motion": "stretches Al–O"}, {"frequency_cm-1": 660, "symmetry": "E (⊥ c)", "relative_intensity": 26, "raman_active": true, "kinetic_energy": "O 48%, Al 27%, P 25%", "motion": "stretches Al–O"}, {"frequency_cm-1": 723, "symmetry": "A1 (∥ c)", "relative_intensity": 62, "raman_active": true, "kinetic_energy": "O 69%, Al 25%", "motion": "stretches Al–O"}, {"frequency_cm-1": 733, "symmetry": "E (⊥ c)", "relative_intensity": 17, "raman_active": true, "kinetic_energy": "O 88%", "motion": "stretches Al–O"}, {"frequency_cm-1": 976, "symmetry": "A1 (∥ c)", "relative_intensity": 13, "raman_active": true, "kinetic_energy": "O 70%, P 26%", "motion": "stretches P–O antisymmetrically"}, {"frequency_cm-1": 1136, "symmetry": "A1 (∥ c)", "relative_intensity": 18, "raman_active": true, "kinetic_energy": "O 94%", "motion": "stretches P–O"}, {"frequency_cm-1": 1193, "symmetry": "E (⊥ c)", "relative_intensity": 100, "raman_active": true, "kinetic_energy": "O 66%, P 34%", "motion": "stretches P–O antisymmetrically"}]}, "structure": {"cell": {"a": 7.701, "c": 6.509}, "sites": [["Al", "9b", 0.1272, 0.8728, 0], ["P", "3a", 0, 0, 0.5832], ["O", "3a", 0, 0, 0.8266], ["O", "9b", 0.2063, 0.7937, 0.7723], ["O", "9b", 0.2245, 0.7755, 0.188]], "relaxed_in": "r²SCAN", "starting_structure": "a calculated one, made by putting other elements into a structure from the Materials Project or the Crystallography Open Database and relaxing it with the learned potential PET-OMat"}, "ground_state": {"method": "r²SCAN", "program": "dft", "energy_above_hull_meV_per_atom": 18, "magnetic_order": "none"}, "notes_on_the_results": {"notes": ["The second strongest line, at 643 cm⁻¹, is 85% as strong as the strongest, so a small error could make them change places.", "The Born charges, as means over directions and each element's atoms, are 2.97 for Al, 3.76 for P and −1.81 for O. A line's dipole needn't follow from the mean Born charges, since their principal values run from −2.81 to −1.21 for O."]}, "run_times": {"this_property": ["r²SCAN DFPT Γ-point phonons, permittivity and Born charges with their ground state (11 atoms, 100 k-points, further k-points of its own for the field's response): 18 s on 16 vCPUs (AMD EPYC)."]}}